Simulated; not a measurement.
{"material": "amorphous SiO₂/largely crystalline HfO₂ with an oxide layer of 75% Zr and 25% Ti", "family": "dipole layers between amorphous silica and largely crystalline hafnia", "design": {"dopant": "Zr", "codopant": "Ti", "share": 25}, "added_cations_1e14_per_cm2": {"Ti": 1.81, "Zr": 5.44}, "method": "Learned potentials made this structure. NEP89 quenched the two films, and PET-MAD relaxed them, and then, with every mass set to 25 u, melted the middle of the stack at 5000 K, held it at 3200 K for 4.5 ps, cooled it to 1400 K in 9 ps and then to 100 K, and relaxed it. r²SCAN at 500 eV (PAW, Γ point, dipole correction) then relaxed it for up to 12 steps, towards 0.12 eV/Å. Atoms tagged 0 stayed where the potentials put them, and those tagged 2 moved as one body. The undoped stacks' and crystalline oxides' values were calculated beforehand in the DFT code, with the same PAW files. A threshold shift is the vacuum step of a blank, which is the same stack with a layer of HfO₂, less this stack's.", "check_against_measurements": "This method missed its check: for six elements, differences between mean shifts were 0.32 V off, where 0.25 was allowed and predicting no change gives 0.44. That supports a large change's direction, and not its size. The other quantities are unchecked. Measured with Ti alone, in other stacks: about +0.25 V for 1 nm of its oxide (Maeng et al., Applied Physics Letters 96, 082905, 2010). No measured shift was compared for Zr.", "limits": "There is no silicon channel, gate metal or fixed charge, and the layer was put at the interface by hand. The potentials have no explicit long-range electrostatics. PET-MAD's energies favour large dipoles more than r²SCAN's do, so it probably exaggerates differences between layers. The slab's free faces can set its gap. The melt's height is fixed by an assumed volume for each oxide, which the added thickness mostly repeats.", "note": "This is one small glass. Its step scatters from glass to glass by 0.6 to 1.2 V, depending on the layer, so only the mean of many is a prediction. A state's shares are as the DFT code divides it among the atoms, and another division would give other shares.", "zero_of_the_shifts": "The blank only adds HfO₂ to HfO₂, which should shift nothing, yet its vacuum step lies 0.26 ± 0.05 V from that of the stack with no layer, for an unknown cause. So the zero of these shifts is unsure by about that much, and those from the blank were mostly more negative than the measured ones. This layer's mean shift is negative from the blank and positive from the stack with no layer, so the calculation doesn't show which way it moves a threshold.", "threshold_shift_of_all_cells_V": {"mean": -0.047, "standard_error": 0.061, "cells": 127, "mean_from_the_stack_with_no_layer": 0.218}, "r2SCAN": {"vacuum_step_hafnia_less_silica_eV": -1.214, "slab_gap_eV": 3.654, "highest_filled_state_shares": {"Si": 0.0, "O": 0.93, "Hf": 0.03, "Zr": 0.03, "Ti": 0.0}, "lowest_empty_state_shares": {"Si": 0.01, "O": 0.25, "Hf": 0.01, "Zr": 0.11, "Ti": 0.62}, "threshold_shift_V": 0.362, "largest_force_left_eV_per_angstrom": 0.107, "dopants": {"Ti": {"effective_coordination_number": 4.37, "oxygen_bond_angstrom": 1.877, "share_of_its_oxygens_on_Si": 0.25, "share_of_its_oxygens_on_Hf": 0.25}, "Zr": {"effective_coordination_number": 4.68, "oxygen_bond_angstrom": 2.042, "share_of_its_oxygens_on_Si": 0.29, "share_of_its_oxygens_on_Hf": 0.42}}, "Si_O_Si_bridges": 44, "oxygens_on_one_Si": 8, "O_O_bonds": 0}, "structure_from_the_learned_potentials": {"cell_angstrom": [10.5, 10.5, 29.0], "elements": "Si O Si O O O O O O Si O O O O Si Si O Si O Si O O O O Si O Si Si O O Si O O Si Si Si O O O Si O Si O O O Si Si Si Si O O O O O O O O O O O Si Si O O Si O O Si O O O O O O O Hf Hf O O Hf O O O Hf O O Hf O Hf O O Hf O Hf O O Hf Hf O O Hf O O Hf O O O O Hf Hf Hf O O O O O Hf O Hf O O O O O O O O Hf Hf O O O Hf Hf Hf O O O O O O Hf Hf O O O O O O O Zr Zr O O O O Ti O Ti O Zr O O O Zr Zr Zr O", "tags": "000101000011010100011110011110011111011001010010000110010001110111100011112121111121212121212111112212112121222211122122222112111221221212221222111111111111111111111111", "positions_angstrom": [[9.522, 5.212, 6.36], [1.116, 10.161, 7.57], [8.882, 2.516, 6.353], [3.214, 9.743, 11.85], [2.77, 6.05, 5.527], [8.323, 8.577, 15.762], [8.828, 3.955, 5.576], [6.67, 3.954, 8.926], [2.35, 8.626, 5.645], [1.227, 9.735, 5.98], [3.144, 7.076, 11.65], [8.94, 5.574, 12.762], [7.623, 1.512, 6.086], [4.42, 8.417, 9.868], [9.323, 7.994, 6.299], [3.428, 4.58, 9.082], [2.025, 3.406, 5.265], [4.542, 7.228, 8.81], [2.175, 1.933, 7.315], [2.545, 0.53, 11.171], [8.868, 1.044, 10.556], [0.511, 1.705, 9.265], [0.948, 0.477, 11.505], [5.944, 7.46, 7.992], [6.15, 8.318, 6.612], [3.129, 1.945, 11.725], [8.527, 5.906, 11.147], [10.291, 7.893, 9.371], [2.767, 0.44, 9.551], [8.635, 5.38, 7.727], [1.447, 2.0, 5.858], [7.389, 9.328, 10.596], [5.93, 2.321, 10.899], [6.942, 8.326, 11.822], [0.021, 5.768, 13.388], [10.415, 1.548, 10.776], [1.71, 0.561, 5.137], [4.157, 3.183, 9.363], [5.388, 8.425, 12.236], [3.375, 7.465, 6.095], [9.518, 6.581, 5.517], [7.182, 9.13, 14.753], [7.717, 8.217, 6.192], [4.519, 5.745, 9.382], [3.365, 7.484, 7.721], [2.111, 4.739, 6.241], [1.889, 6.403, 10.881], [8.258, 4.146, 8.702], [6.875, 0.624, 7.252], [3.033, 4.495, 7.536], [9.944, 7.774, 7.805], [7.515, 3.172, 15.423], [0.47, 4.387, 14.022], [5.924, 9.937, 6.704], [8.842, 2.826, 7.951], [9.888, 9.402, 9.737], [4.935, 7.755, 5.64], [0.576, 4.932, 6.739], [10.242, 9.147, 5.611], [1.308, 7.48, 9.794], [8.476, 10.196, 9.718], [5.716, 2.705, 9.339], [5.98, 1.523, 8.244], [9.423, 6.964, 10.353], [4.011, 8.424, 11.425], [8.646, 4.557, 10.253], [7.149, 6.747, 11.374], [1.67, 0.915, 8.468], [10.326, 1.927, 5.981], [8.086, 10.448, 8.097], [2.221, 4.992, 10.107], [3.857, 8.663, 17.671], [9.987, 1.085, 18.274], [8.45, 8.82, 19.966], [1.412, 4.617, 23.858], [1.163, 10.437, 18.315], [8.418, 6.062, 22.328], [0.095, 2.855, 11.667], [3.047, 0.895, 18.395], [10.288, 7.627, 19.647], [0.009, 6.946, 14.484], [1.536, 8.811, 19.515], [6.661, 2.226, 21.852], [10.148, 2.502, 19.744], [1.406, 2.173, 23.795], [0.014, 6.419, 17.957], [3.161, 3.469, 23.434], [1.417, 6.382, 20.198], [6.662, 3.476, 23.439], [6.038, 6.614, 17.979], [4.916, 9.867, 23.855], [3.196, 2.353, 19.792], [10.159, 7.469, 21.837], [4.966, 10.365, 18.337], [6.645, 3.984, 18.203], [1.479, 3.561, 19.785], [4.792, 7.326, 16.427], [8.432, 4.958, 18.321], [6.666, 10.196, 22.041], [8.418, 9.874, 23.852], [6.694, 2.462, 19.747], [3.166, 4.94, 22.043], [10.001, 8.966, 17.912], [8.355, 10.288, 18.589], [10.162, 10.195, 22.031], [1.582, 0.236, 16.464], [3.16, 2.219, 21.847], [5.257, 1.577, 13.509], [4.916, 0.81, 22.332], [10.165, 8.722, 23.421], [1.413, 0.807, 22.32], [10.154, 2.223, 21.841], [10.068, 3.895, 18.198], [5.94, 5.735, 15.364], [8.406, 6.321, 19.832], [8.414, 2.181, 23.804], [4.916, 6.058, 22.331], [8.541, 5.753, 16.301], [3.167, 8.721, 23.425], [6.676, 7.474, 21.846], [3.169, 7.467, 21.842], [3.167, 10.192, 22.034], [4.91, 4.619, 23.863], [7.201, 0.222, 14.927], [4.868, 8.861, 19.956], [1.415, 7.426, 23.79], [4.971, 1.046, 20.106], [3.209, 7.63, 19.626], [4.909, 4.928, 18.72], [8.425, 7.43, 23.803], [6.664, 4.946, 22.049], [4.973, 3.566, 20.193], [8.413, 0.814, 22.326], [1.414, 6.053, 22.324], [6.585, 7.777, 19.679], [4.908, 2.176, 23.808], [8.393, 3.582, 19.977], [4.92, 7.426, 23.801], [8.415, 4.624, 23.859], [10.164, 4.94, 22.038], [4.932, 6.308, 20.236], [6.67, 8.724, 23.431], [10.161, 3.47, 23.43], [1.416, 9.867, 23.845], [5.753, 8.516, 15.214], [6.678, 9.164, 18.15], [6.769, 1.161, 18.153], [0.848, 6.054, 12.043], [3.244, 6.144, 18.18], [7.666, 8.648, 13.241], [7.491, 4.855, 14.582], [2.734, 1.868, 16.209], [5.951, 4.21, 13.291], [3.441, 4.122, 13.024], [8.351, 1.04, 20.218], [3.492, 3.578, 18.177], [4.884, 2.804, 12.352], [1.583, 3.467, 16.602], [4.395, 4.81, 14.553], [4.409, 3.314, 15.543], [1.553, 4.697, 18.088], [3.505, 6.209, 15.351], [4.673, 0.82, 16.478], [1.311, 1.081, 20.186], [9.747, 7.384, 16.262], [1.639, 3.071, 12.999], [6.041, 1.757, 15.353], [2.077, 1.815, 14.342]]}, "structure_after_r2SCAN": {"cell_angstrom": [10.5, 10.5, 29.0], "elements": "Si O Si O O O O O O Si O O O O Si Si O Si O Si O O O O Si O Si Si O O Si O O Si Si Si O O O Si O Si O O O Si Si Si Si O O O O O O O O O O O Si Si O O Si O O Si O O O O O O O Hf Hf O O Hf O O O Hf O O Hf O Hf O O Hf O Hf O O Hf Hf O O Hf O O Hf O O O O Hf Hf Hf O O O O O Hf O Hf O O O O O O O O Hf Hf O O O Hf Hf Hf O O O O O O Hf Hf O O O O O O O Zr Zr O O O O Ti O Ti O Zr O O O Zr Zr Zr O", "tags": "000101000011010100011110011110011111011001010010000110010001110111100011112121111121212121212111112212112121222211122122222112111221221212221222111111111111111111111111", "positions_angstrom": [[9.522, 5.212, 6.36], [1.116, 10.161, 7.57], [8.882, 2.516, 6.353], [3.16, 9.637, 11.852], [2.77, 6.05, 5.527], [8.211, 8.242, 15.707], [8.828, 3.955, 5.576], [6.67, 3.954, 8.926], [2.35, 8.626, 5.645], [1.227, 9.735, 5.98], [3.177, 6.986, 11.625], [8.961, 5.484, 12.705], [7.623, 1.512, 6.086], [4.408, 8.416, 9.861], [9.323, 7.994, 6.299], [3.449, 4.565, 9.074], [2.025, 3.406, 5.265], [4.542, 7.228, 8.81], [2.175, 1.933, 7.315], [2.532, 0.432, 11.151], [8.862, 1.01, 10.55], [0.509, 1.693, 9.262], [0.936, 0.429, 11.484], [5.944, 7.46, 7.992], [6.15, 8.318, 6.612], [3.161, 1.824, 11.685], [8.542, 5.871, 11.112], [10.307, 7.877, 9.367], [2.755, 0.379, 9.532], [8.635, 5.38, 7.727], [1.447, 2.0, 5.858], [7.391, 9.27, 10.541], [5.972, 2.187, 10.859], [6.953, 8.265, 11.762], [0.045, 5.657, 13.321], [10.407, 1.51, 10.766], [1.71, 0.561, 5.137], [4.183, 3.177, 9.372], [5.406, 8.377, 12.194], [3.375, 7.465, 6.095], [9.518, 6.581, 5.517], [7.175, 8.948, 14.68], [7.717, 8.217, 6.192], [4.522, 5.744, 9.378], [3.365, 7.484, 7.721], [2.111, 4.739, 6.241], [1.905, 6.354, 10.848], [8.258, 4.146, 8.702], [6.875, 0.624, 7.252], [3.033, 4.495, 7.536], [9.944, 7.774, 7.805], [7.537, 2.911, 15.305], [0.483, 4.272, 13.946], [5.924, 9.937, 6.704], [8.842, 2.826, 7.951], [9.901, 9.384, 9.736], [4.935, 7.755, 5.64], [0.576, 4.932, 6.739], [10.242, 9.147, 5.611], [1.323, 7.454, 9.784], [8.481, 10.167, 9.703], [5.734, 2.688, 9.344], [5.98, 1.523, 8.244], [9.437, 6.941, 10.341], [4.013, 8.358, 11.42], [8.682, 4.518, 10.239], [7.152, 6.684, 11.324], [1.67, 0.915, 8.468], [10.326, 1.927, 5.981], [8.086, 10.448, 8.097], [2.222, 4.948, 10.076], [3.736, 8.192, 17.478], [9.808, 0.603, 18.079], [8.303, 8.302, 19.707], [1.247, 4.069, 23.649], [1.008, 9.975, 18.126], [8.252, 5.514, 22.119], [0.101, 2.81, 11.659], [2.92, 0.313, 18.314], [10.168, 7.138, 19.488], [0.031, 6.832, 14.413], [1.413, 8.296, 19.312], [6.495, 1.678, 21.643], [9.97, 2.003, 19.544], [1.24, 1.625, 23.586], [-0.107, 5.968, 17.809], [2.996, 2.921, 23.225], [1.238, 5.847, 20.016], [6.497, 2.928, 23.23], [5.915, 6.104, 17.797], [4.75, 9.319, 23.646], [3.031, 1.835, 19.607], [9.994, 6.921, 21.628], [4.799, 9.899, 18.134], [6.477, 3.463, 17.969], [1.312, 3.022, 19.585], [4.903, 7.066, 16.223], [8.254, 4.463, 18.116], [6.5, 9.648, 21.832], [8.253, 9.326, 23.643], [6.53, 1.956, 19.537], [3.0, 4.392, 21.834], [9.919, 8.52, 17.737], [8.201, 9.784, 18.338], [9.996, 9.647, 21.822], [1.408, 0.057, 16.327], [2.995, 1.671, 21.638], [5.338, 1.398, 13.557], [4.75, 0.262, 22.123], [10.0, 8.175, 23.212], [1.248, 0.259, 22.111], [9.988, 1.675, 21.632], [9.888, 3.412, 18.011], [6.042, 5.6, 15.094], [8.243, 5.794, 19.642], [8.248, 1.633, 23.595], [4.75, 5.51, 22.122], [8.488, 5.393, 16.147], [3.001, 8.173, 23.216], [6.51, 6.926, 21.637], [3.003, 6.919, 21.633], [3.002, 9.644, 21.825], [4.744, 4.071, 23.654], [7.264, 0.016, 14.993], [4.717, 8.335, 19.782], [1.249, 6.878, 23.581], [4.874, 0.532, 19.903], [3.077, 7.12, 19.437], [4.719, 4.405, 18.451], [8.259, 6.882, 23.594], [6.499, 4.399, 21.84], [4.79, 3.059, 19.947], [8.248, 0.266, 22.117], [1.249, 5.505, 22.115], [6.43, 7.261, 19.492], [4.743, 1.628, 23.599], [8.212, 3.074, 19.776], [4.755, 6.879, 23.592], [8.249, 4.076, 23.65], [9.998, 4.392, 21.829], [4.79, 5.757, 20.015], [6.505, 8.176, 23.222], [9.995, 2.922, 23.221], [1.251, 9.319, 23.636], [5.696, 8.393, 15.028], [6.489, 8.667, 17.944], [6.647, 0.716, 17.863], [0.861, 5.994, 11.993], [3.045, 5.606, 18.049], [7.707, 8.581, 13.16], [7.559, 4.556, 14.391], [2.64, 1.604, 16.131], [5.996, 3.997, 13.145], [3.489, 3.94, 12.979], [8.149, 0.502, 19.994], [3.303, 2.979, 17.944], [4.933, 2.568, 12.348], [1.451, 3.248, 16.336], [4.482, 4.596, 14.463], [4.511, 3.162, 15.547], [1.355, 4.272, 17.944], [3.573, 5.977, 15.237], [4.513, 0.525, 16.367], [1.108, 0.551, 19.978], [9.661, 7.036, 16.166], [1.68, 2.941, 12.976], [6.062, 1.5, 15.482], [2.17, 1.606, 14.218]]}, "run_times": ["melt and quench of 2 cells with the learned potential PET-MAD, 64 runs (168 atoms): 2,771 to 4,837 s each on 4 vCPUs (AMD EPYC, Intel Xeon).", "r²SCAN relaxation, 128 runs (168 atoms): 106 to 725 s each on 16 vCPUs (AMD EPYC, Intel Xeon).", "HSE06 single point, 4 runs (168 atoms): 511 to 561 s each on 16 vCPUs (AMD EPYC)."]}